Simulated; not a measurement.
{"formula": "Rb2LiYSb2", "space_group": "Ibam", "property": "relaxed structure and formation energy", "method": {"name": "r²SCAN+rVV10", "program": "dft"}, "notes": ["A learned potential took the relaxation's first steps, and DFT finished it. No distortion of lower symmetry was looked for, except any that an order of spins or orbitals brings, so the crystal may be unstable against one.", "The values with spin–orbit coupling rest on a further run, with no atom moved. All the others leave it out.", "The hull is built from a list of measured and predicted phases of these elements, in the same method. Most of those were relaxed by a learned potential and then loosely by DFT, which in a few left the potential's cell as it was.", "In our tests the cohesive energies of 22 transition metals missed by 0.4 eV per atom on average, and a compound carries its elements' errors in proportion.", "The formation energy is relative to bcc Rb, bcc Li, hcp Y (ferromagnetic in r²SCAN+rVV10, unlike the real metal; the moments lower that metal by about 40 meV per Y atom) and rhombohedral Sb.", "The gap in r²SCAN+rVV10 is typically 20 to 30% too narrow, by our tests."], "values": {"formation_energy_eV_per_atom": -0.867, "energy_above_hull_meV_per_atom": 20, "cohesive_energy_eV_per_atom": 3.07, "band_gap_eV": 1.26, "gap_is_direct": false, "least_direct_gap_eV": 1.28, "density_g_per_cm3": 3.85, "volume_Å3_per_atom": 36.64, "magnetic_order": "none", "formation_energy_with_spin_orbit_eV_per_atom": -0.868, "band_gap_with_spin_orbit_eV": 1.24, "least_direct_gap_with_spin_orbit_eV": 1.26, "dimensions_of_bonding": 3, "is_polar": false, "nearest_neighbours_Å": {"Y–Sb": 3.01, "Li–Sb": 3.03, "Rb–Sb": 3.68}, "neighbours": {"Rb": "5 Sb at 3.68 to 4.07 Å, 2 Li at 3.81 Å, 2 Y at 4.02 Å and 4 Rb (2 at 4.33 and 2 at 4.41 Å) [1 more Sb at 4.49 Å]", "Li": "4 Sb at 3.03 Å, 2 Y at 3.62 Å, 2 Li at 3.69 Å and 4 Rb at 3.81 Å", "Y": "4 Sb at 3.01 Å, 2 Li at 3.62 Å, 2 Y at 3.69 Å and 4 Rb at 4.02 Å", "Sb": "2 Y at 3.01 Å, 2 Li at 3.03 Å and 5 Rb at 3.68 to 4.07 Å [1 more Rb at 4.49 Å]"}, "lowest_mixture_of_other_formulas": [{"formula": "YSb", "space_group": "Fm-3m", "share_of_atoms": 0.333, "formation_energy_eV_per_atom": -1.405, "structure_is_from": "the Materials Project"}, {"formula": "Rb3Sb", "space_group": "Fm-3m", "share_of_atoms": 0.333, "formation_energy_eV_per_atom": -0.517, "structure_is_from": "the Materials Project"}, {"formula": "RbLi2Sb", "space_group": "Pmmn", "share_of_atoms": 0.333, "formation_energy_eV_per_atom": -0.684, "structure_is_from": "OQMD"}], "energy_above_that_mixture_meV_per_atom": 1}, "structure": {"cell": {"a": 7.247, "b": 16.456, "c": 7.374}, "sites": [["Rb", "8j", 0.2187, 0.1779, 0], ["Li", "4a", 0, 0, 0.25], ["Y", "4b", 0.5, 0, 0.25], ["Sb", "8j", 0.2474, 0.4053, 0]], "relaxed_in": "r²SCAN+rVV10", "before_relaxation": {"source": "a guess, made by putting other elements into another crystal's structure, and relaxing or resizing it with learned potentials", "space_group": "Ibam", "cell": {"a": 7.298, "b": 16.547, "c": 7.451}, "sites": [["Rb", "8j", 0.2211, 0.1764, 0], ["Li", "4a", 0, 0, 0.25], ["Y", "4b", 0.5, 0, 0.25], ["Sb", "8j", 0.2454, 0.4052, 0]]}}, "notes_on_the_results": {"notes": ["The crystal lies 20 meV per atom above another structure of this formula, one from our own calculations in space group P-4m2. That structure has a formation energy of −0.888 eV per atom and 36.0 Å³ per atom, and is listed with 6 atoms in its primitive cell. On its own mesh of k-points, that structure's gap is 1.8 eV in r²SCAN+rVV10.", "The relaxed crystal is itself among the listed phases, one built by analogy with a form of Rb₂LiAlSb₂.", "No moments survive from a start with parallel spins.", "The band gap is indirect, from a point near k = (0.48, 0, 0) to a point near k = (0.58, 0, 0). At their nearest, the two edges' k-points lie 0.09 Å⁻¹ apart. The least direct gap lies at a point near k = (0.5, 0, 0). Here k is in the reciprocal axes of the conventional cell."], "on_the_method": {"known_error": "On compounds with a large volume per atom in our tests, it missed measured formation enthalpies by 0.06 eV per atom and volumes by 1.7% on average. Its competing phases and elements may have used any of our builds. Put on one zero, their energies agreed within 0.13 meV per atom in nine of ten, but about one magnetic run in fifty ended in another state."}}, "run_times": {"relaxation_and_ground_state": ["The learned potential PET-MAD, first guess at the structure, which DFT may not use (12 atoms): 12 s on 4 vCPUs (AMD EPYC).", "r²SCAN+rVV10 single point, 2 runs (12 atoms): 11 s (16 k-points) and 16 s (24 k-points, spin-polarised) on 4 vCPUs (Intel Xeon).", "r²SCAN+rVV10 relaxation (12 atoms, 24 k-points, 6 steps): 24 s on 4 vCPUs (Intel Xeon).", "r²SCAN+rVV10 relaxation (12 atoms, 96 k-points, 2 steps): 8 s on 16 vCPUs (Intel Xeon).", "r²SCAN+rVV10 single point with band energies (12 atoms, 24 k-points, bands at 32 k-points): 10 s on 16 vCPUs (Intel Xeon).", "r²SCAN+rVV10 single point with band energies, 2 runs (12 atoms, 24 k-points): 16 s (bands at 9 k-points) and 29 s (bands at 10 k-points) on 4 vCPUs (Intel Xeon).", "r²SCAN+rVV10+SOC single point with band energies (12 atoms, 16 k-points, bands at 13 k-points): 19 s on 16 vCPUs (Intel Xeon).", "Together these used 17 vCPU-minutes."]}}